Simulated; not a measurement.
{"formula": "Cu2InAlS4", "space_group": "I-42m", "property": "point defect", "of": {"defect": "Sn on In's site"}, "method": {"name": "r²SCAN supercell at one k-point, searched from several starting structures in PBEsol, corrected for its size, and set against HSE06's band edges", "program": "VASP 6.6.1, with our DFT code for the band edges and the permittivity, and pydefect 0.10.1 for the correction", "known_error": "Twenty donors' levels were 0.15 eV from measured ones on average, but the seven deeper than 0.1 eV were 0.4 off and the worst 1.4; formation energies were 0.5 eV off for Schottky and Frenkel pairs, nearly all in halides, and a like calculation of neutral oxygen vacancies was 0.8 eV off."}, "notes": ["Charges from +1 to −1 were calculated, in a supercell of 48 atoms whose images lie 10.1 Å apart. There, at one mean-value k-point, away from Γ, VASP relaxed eight defect structures with PBEsol, and then, with r²SCAN, the best at each charge that the defect held. A relaxation stops, often at its first step in the second functional, once it is predicted to gain under 4 meV more in the first or 8 meV in the second, and that gain is counted. One that runs out of steps may have up to 50 meV left. The size correction (after Kumagai and Oba) uses a static permittivity of 8.7 to 9.8 by axis.", "Only the nearest neighbours are listed, so longer bonds may be left out.", "The remaining notes are on the crystal's structure and ground state.", "r²SCAN puts Cu's and Ag's filled d levels too high, so such a compound's gap is typically 0.6 to 1.1 eV too narrow, and can close."], "caution": "Some of these results are doubtful; see the notes after them.", "structure": {"cell": {"a": 5.416, "c": 10.739}, "sites": [["Cu", "4d", 0, 0.5, 0.25], ["In", "2a", 0, 0, 0], ["Al", "2b", 0, 0, 0.5], ["S", "8i", 0.2325, 0.2325, 0.3689]], "relaxed_in": "r²SCAN", "starting_structure": "a calculated one from the Alexandria database"}, "values": {"host_band_gap_eV": 1.76, "stable_charges": [1, 0, -1], "transition_levels": [{"charges": "+1/0", "above_valence_band_eV": 1.07, "below_conduction_band_eV": 0.69}, {"charges": "0/-1", "above_valence_band_eV": 1.45, "below_conduction_band_eV": 0.31}], "formation_energy_with_fermi_level_at_valence_band_top_eV": {"+1": -0.25, "0": 0.81, "-1": 2.26}, "formation_energy_with_fermi_level_in_mid_gap_eV": 0.63, "growth_for_these_energies": {"favours_the_defect": "most", "chemical_potentials_from_elements_at_0_K_eV": {"Sn": -0.14, "In": -0.89}, "in_equilibrium_with": ["solid CuAlS₂ from the Materials Project", "solid SnS from the Materials Project", "solid Cu₃SnS₄ from Alexandria"]}, "unpaired_electrons": {"+1": 0, "0": 1, "-1": 0}, "capture_of_a_carrier": {"charge_before": 0, "captures": "hole", "zero_phonon_line_eV": 1.07, "relaxation_energy_eV": 0.39, "mean_phonon_energy_meV": 31, "huang_rhys_factor": 12.8, "classical_barrier_to_nonradiative_capture_eV": 0.29, "emission_peak_if_radiative_eV": 0.67, "emission_width_at_300_K_eV": 0.36}}, "ground_state": {"method": "r²SCAN", "program": "our DFT code", "energy_above_hull_meV_per_atom": 4, "magnetic_order": "none"}, "notes_on_the_results": {"notes": ["Aligned by the mean electrostatic potential, HSE06's valence-band top lies 0.76 eV below r²SCAN's, and its conduction-band bottom 0.09 eV above r²SCAN's, whose gap is 0.91 eV with the supercell's settings. Unless it is said below, a deep level stays put while those edges move, so its depth changes by that edge's shift.", "At a charge of +1, it has 4 S at 2.46 Å, where In had 4 S at 2.49 Å. At a charge of 0, with one unpaired electron and 78% of the atoms' spin on one Sn and four S, it has 4 S at 2.61 Å, where In had 4 S at 2.49 Å. At a charge of −1, it has 4 S at 2.74 Å, where In had 4 S at 2.49 Å.", "These energies put the crystal 4 meV per atom above its competing phases of other formulas, which is within the functional's error, so it is taken as level with them, which narrows the chemical potentials' range or fixes them.", "At a charge of 0 the defect can capture a hole from the valence-band top, which frees 1.07 eV. The atoms then move, by 2.1 amu^½ Å in mass-weighted distance, and give 0.39 eV to phonons, so the emission peaks at 0.67 eV. Of that relaxation, 0.04 eV is the correction for the cell's size, mostly for the ions' polarisation beyond it. The motion and its forces are only those within the cell. By the forces that set off that motion, the phonons' mean energy is 31 meV, and so the Huang–Rhys factor is 13. That makes the band 0.26 eV wide at half its height in the cold, and 0.36 eV at 300 K. The two states' parabolas cross 0.29 eV up, which is the classical barrier to capture without light. Any error in HSE06's gap passes into these energies. Stiff modes rule the phonons' mean energy, so the Huang–Rhys factor is a lower bound. In our tests in GaN, this method's emission peaks were 0.15 to 0.9 eV too low.", "These further numbers aren't settled. At a charge of 0 the search for a trapped electron found one that is bound by 0.90 eV, but only 22% of it lies on its leading atom. The distortion that traps the electron costs 0.33 eV, so that its light would peak at 0.53 eV.", "With the Fermi level less than 0.25 eV above the valence-band top its energy is below zero, so it would form until it had pushed the Fermi level back."]}, "run_times": {"this_property": ["Our DFT code, r²SCAN single point (8 atoms, 75 k-points): 8 s on 4 vCPUs (AMD EPYC).", "Our DFT code, HSE06 single point with band energies (8 atoms, 5×5×5 k-mesh, bands at 1 k-point): 44 s on 16 vCPUs (AMD EPYC).", "Our DFT code, r²SCAN single point with band energies (8 atoms, 147 k-points, bands at 4 k-points): 9 s on 4 vCPUs (AMD EPYC).", "Our DFT code, r²SCAN DFPT Γ-point phonons, permittivity and Born charges with their ground state (8 atoms, 147 k-points, 9×9×9 k-mesh for the density and further k-points of its own for the field's response): 49 s on 16 vCPUs (AMD EPYC).", "pydefect, finite-size charge corrections, 16 runs: 1 to 3 s each on 4 vCPUs (AMD EPYC), summing to 34 s.", "Its runs, timed or not, include those on the perfect crystal, and any on an element, but not those behind its hull of competing phases."]}}